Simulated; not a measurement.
{"formula": "Ag2Te2Se", "space_group": "P-1", "property": "relaxed structure and formation energy", "method": {"name": "r²SCAN+rVV10", "program": "dft"}, "notes": ["A learned potential took the relaxation's first steps, and DFT finished it. No distortion of lower symmetry was looked for, except any that an order of spins or orbitals brings, so the crystal may be unstable against one.", "The values with spin–orbit coupling rest on a further run, with no atom moved. All the others leave it out.", "The hull is built from a list of measured and predicted phases of these elements, in the same method. Most of those were relaxed by a learned potential and then loosely by DFT, which in a few left the potential's cell as it was.", "In our tests the cohesive energies of 22 transition metals missed by 0.4 eV per atom on average, and a compound carries its elements' errors in proportion.", "The states at the Fermi level are averaged over about 0.1 eV.", "A label such as Ag1 counts that element's sites, in the structure's order.", "The formation energy is relative to fcc Ag, trigonal Te and trigonal Se.", "Our list of phases has no other structure of this formula, so none was compared.", "r²SCAN+rVV10 puts Cu's and Ag's filled d levels too high, so such a compound's gap is typically 0.6 to 1.1 eV too narrow, and can close."], "structure": {"cell": {"a": 4.449, "b": 7.692, "c": 7.927, "alpha": 81.44, "beta": 76.19, "gamma": 81.99}, "sites": [["Ag", "2i", 0.0383, 0.1689, 0.0535], ["Ag", "2i", 0.4244, 0.1262, 0.3311], ["Te", "2i", 0.0856, 0.8695, 0.2992], ["Te", "2i", 0.2388, 0.6059, 0.6754], ["Se", "2i", 0.5007, 0.6393, 0.1223]], "relaxed_in": "r²SCAN+rVV10", "before_relaxation": {"source": "a calculated one from the Alexandria database", "space_group": "P-1", "cell": {"a": 4.629, "b": 7.746, "c": 7.948, "alpha": 81.43, "beta": 76.06, "gamma": 82.15}, "sites": [["Ag", "2i", 0.0465, 0.1718, 0.0526], ["Ag", "2i", 0.4124, 0.123, 0.3375], ["Te", "2i", 0.0886, 0.8667, 0.2987], ["Te", "2i", 0.2547, 0.6111, 0.6738], ["Se", "2i", 0.4982, 0.6349, 0.1196]]}}, "values": {"formation_energy_eV_per_atom": 0.017, "energy_above_hull_meV_per_atom": 91, "cohesive_energy_eV_per_atom": 2.79, "band_gap_eV": 0.0, "states_at_fermi_level_per_eV_per_atom": 0.17, "unenhanced_sommerfeld_coefficient_mJ_per_K2_per_mol_of_atoms": 0.39, "density_g_per_cm3": 7.05, "volume_Å3_per_atom": 25.9, "magnetic_order": "none", "formation_energy_with_spin_orbit_eV_per_atom": 0.02, "band_gap_with_spin_orbit_eV": 0.0, "states_at_fermi_level_with_spin_orbit_per_eV_per_atom": 0.16, "dimensions_of_bonding": 3, "is_polar": false, "nearest_neighbours_Å": {"Te–Se": 2.62, "Ag–Se": 2.68, "Ag–Te": 2.7}, "neighbours": {"Ag1": "2 Se at 2.68 and 3.14 Å, 3 Te (1 at 2.80, 1 at 2.90 and 1 at 3.04 Å) and 3 Ag (1 at 2.94, 1 at 3.06 and 1 at 3.09 Å)", "Ag2": "5 Te (2 at 2.70 to 2.72 and 3 at 3.25 to 3.36 Å, the nearest two 174° apart) and 3 Ag (1 at 3.06, 1 at 3.09 and 1 at 3.22 Å)", "Te1": "1 Se at 2.67 Å and 5 Ag at 2.72 to 3.28 Å", "Te2": "1 Se at 2.62 Å and 3 Ag (1 at 2.70, 1 at 2.90 and 1 at 3.36 Å)", "Se": "2 Te at 2.62 and 2.67 Å, 2 Ag at 2.68 and 3.14 Å and 1 Se at 3.10 Å"}, "lowest_mixture_of_other_formulas": [{"formula": "Ag2Se", "space_group": "P2_12_12_1", "share_of_atoms": 0.6, "formation_energy_eV_per_atom": -0.125, "structure_is_from": "the Materials Project"}, {"formula": "Te", "share_of_atoms": 0.4}], "energy_above_that_mixture_meV_per_atom": 91}, "notes_on_the_results": {"notes": ["No lower state came from starting with parallel spins.", "It has no gap, as the valence and conduction bands overlap, by at least 0.54 eV.", "With spin–orbit coupling it has no gap, as the valence and conduction bands overlap by at least 0.52 eV. Without it there is none, as they overlap by at least 0.54 eV. The two overlaps come from different k-points, so a change in them needn't all be the coupling's."], "on_the_method": {"known_error": "On compounds with a large volume per atom in our tests, it missed measured formation enthalpies by 0.06 eV per atom and volumes by 1.7% on average. Its competing phases and elements may have used any of our builds. Put on one zero, their energies agreed within 0.13 meV per atom in nine of ten, but about one magnetic run in fifty ended in another state."}}, "run_times": {"relaxation_and_ground_state": ["The learned potential PET-MAD, first guess at the structure, which DFT may not use (10 atoms): 16 s on 4 vCPUs (AMD EPYC).", "r²SCAN+rVV10 single point, 5 runs (10 atoms): from 8 s (144 k-points, light settings) to 21 s (378 k-points) on 16 vCPUs (AMD EPYC), summing to 68 s.", "r²SCAN+rVV10 relaxation (10 atoms, 160 k-points, 10 steps): 38 s on 16 vCPUs (AMD EPYC).", "r²SCAN+rVV10 single point with band energies, 3 runs (10 atoms, 192 k-points): from 11 s (bands at 15 k-points) to 27 s (bands at 469 k-points) on 16 vCPUs (AMD EPYC), summing to 50 s.", "r²SCAN+rVV10 single point with density of states (10 atoms, 84 k-points, 672-point k-mesh for the density of states): 16 s on 16 vCPUs (AMD EPYC).", "r²SCAN+rVV10+SOC single point with density of states (10 atoms, 84 k-points, 672-point k-mesh for the density of states): 76 s on 16 vCPUs (AMD EPYC).", "r²SCAN+rVV10+SOC single point with band energies (10 atoms, 84 k-points, bands at 14 k-points): 27 s on 16 vCPUs (AMD EPYC).", "Together these used 74 vCPU-minutes."]}}